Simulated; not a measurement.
{"formula": "Y4MgIn2", "space_group": "R-3m", "property": "relaxed structure and formation energy", "method": {"name": "r²SCAN", "program": "dft", "known_error": "On alloys and other crystals with few anions or none in our tests, it missed measured formation enthalpies by 0.05 eV per atom and volumes by 1.5% on average. Its competing phases and elements may have used any of our builds. Put on one zero, their energies agreed within 0.13 meV per atom in nine of ten, but about one magnetic run in fifty ended in another state."}, "notes": ["A learned potential took the relaxation's first steps, and DFT finished it. No distortion of lower symmetry was looked for, except any that an order of spins or orbitals brings, so the crystal may be unstable against one.", "The hull is built from a list of measured and predicted phases of these elements, in the same method. Most of those were relaxed by a learned potential and then loosely by DFT, which in a few left the potential's cell as it was.", "In our tests the cohesive energies of 22 transition metals missed by 0.4 eV per atom on average, and a compound carries its elements' errors in proportion.", "The states at the Fermi level are averaged over about 0.1 eV.", "A label such as Y1 counts that element's sites, in the structure's order.", "The formation energy is relative to hcp Y (ferromagnetic in r²SCAN, unlike the real metal; the moments lower that metal by about 40 meV per Y atom), hcp Mg and tetragonal In.", "Our list of phases has no other structure of this formula, so none was compared."], "caution": "Some of these results are doubtful; see the notes after them.", "structure": {"cell": {"a": 5.258, "c": 25.355}, "sites": [["Y", "6c", 0, 0, 0.1304], ["Y", "6c", 0, 0, 0.3835], ["Mg", "3a", 0, 0, 0], ["In", "6c", 0, 0, 0.2546]], "relaxed_in": "r²SCAN", "before_relaxation": {"source": "a calculated one from the Alexandria database", "space_group": "R-3m", "cell": {"a": 5.266, "c": 25.36}, "sites": [["Y", "6c", 0, 0, 0.1303], ["Y", "6c", 0, 0, 0.3835], ["Mg", "3a", 0, 0, 0], ["In", "6c", 0, 0, 0.2548]]}}, "values": {"formation_energy_eV_per_atom": -0.362, "energy_above_hull_meV_per_atom": 93, "cohesive_energy_eV_per_atom": 3.65, "band_gap_eV": 0.0, "states_at_fermi_level_per_eV_per_atom": 0.48, "unenhanced_sommerfeld_coefficient_mJ_per_K2_per_mol_of_atoms": 1.13, "density_g_per_cm3": 5.0, "volume_Å3_per_atom": 28.91, "magnetic_order": "antiferromagnetic", "kind_of_order_is_decided_in_this_method": false, "net_moment_μB_per_formula_unit": 0.0, "dimensions_of_bonding": 3, "is_polar": false, "nearest_neighbours_Å": {"Y–In": 3.12, "Y–Mg": 3.29}, "neighbours": {"Y1": "4 In (1 at 3.15 and 3 at 3.31 Å), 1 Mg at 3.31 Å and 6 Y (3 at 3.55 and 3 at 3.65 Å)", "Y2": "4 In (3 at 3.12 and 1 at 3.27 Å), 3 Mg at 3.29 Å and 3 Y at 3.65 Å", "Mg": "8 Y (6 at 3.29 and 2 at 3.31 Å) and 6 In at 3.63 Å", "In": "8 Y at 3.12 to 3.31 Å and 3 Mg at 3.63 Å"}, "lowest_mixture_of_other_formulas": [{"formula": "Y3In2", "space_group": "I4/mcm", "share_of_atoms": 0.476, "formation_energy_eV_per_atom": -0.592, "structure_is_by_analogy": true}, {"formula": "Y4Mg3In", "space_group": "R-3m", "share_of_atoms": 0.381, "formation_energy_eV_per_atom": -0.269, "structure_is_from": "Alexandria"}, {"formula": "Y2In", "space_group": "P6_3/mmc", "share_of_atoms": 0.143, "formation_energy_eV_per_atom": -0.495, "structure_is_from": "the Materials Project"}], "energy_above_that_mixture_meV_per_atom": 93}, "notes_on_the_results": {"notes": ["The magnetic order is undecided, since the lowest states are too close to rank with confidence. DFT often gives a metal weak moments that the real one lacks, so this one's may not be real."]}, "run_times": {"relaxation_and_ground_state": ["The learned potential PET-MAD, first guess at the structure, which DFT may not use (7 atoms): 18 s on 4 vCPUs (AMD EPYC).", "r²SCAN single point, 9 runs: from 10 s (7 atoms, 196 k-points, light settings) to 68 s (14 atoms, 98 k-points, spin-polarised, light settings) on 4 vCPUs (Intel Xeon), summing to 4.9 min.", "r²SCAN single point, 5 runs (14 atoms, spin-polarised): from 21 s to 31 s (both of those: 100 k-points, light settings) on 16 vCPUs, summing to 2.0 min.", "r²SCAN relaxation (7 atoms, 196 k-points, spin-polarised, 6 steps): 16 s on 16 vCPUs (Intel Xeon).", "r²SCAN single point with band energies (14 atoms, 256 k-points, bands at 88 k-points, spin-polarised): 23 s on 16 vCPUs (AMD EPYC).", "Together these used 64 vCPU-minutes."]}}